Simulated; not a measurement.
{"formula": "Tm4Ni13C4", "space_group": "Cmmm", "property": "optical response and colour of a metal", "method": {"name": "r²SCAN", "program": "our DFT code", "known_error": "In our tests on 21 metals, its reflectance near 633 nm missed the measured one by 4 percentage points in the median, but by 19 to 28 in copper, TiN and AuAl₂, and in an earlier test by 38 in VN."}, "notes": ["The spectrum is that of independent particles, without local fields or spin–orbit coupling. The free electrons' damping isn't calculated, but taken as 0.1 eV. The transitions between bands are smeared by 0.1 eV, and their lifetimes, which would smooth peaks and dips, are left out.", "A reflectance is a flat surface's at normal incidence, and the colour is that of its mirror reflection in daylight. They and ε are means over polarisations. The film is free-standing and has that mean ε, and the sunlight is AM1.5G. The sphere is far smaller than the wavelength, and a value for a range is a mean over photon energy.", "The 4f electrons of Tm are held in the core, so every transition from or to them is missing.", "The lowest plasmon is taken as the first energy at which ε₁ rises through zero with an ε₂ under 2, or under 5 if that zero is sharp. The strongest peak of energy loss can lie far higher. Over 8 eV ε₁ often grazes zero, so the plasmon can be many eV wide, and another zero could have counted. Its energy hasn't been tested against measurement.", "The remaining notes are on the crystal's structure and ground state.", "Tm is calculated as trivalent, with its 4f electrons held in the core, so their moment and levels are left out. Its PAW file is pslibrary's, regenerated with an added f projector that was set by agreement with VASP."], "values": {"unscreened_plasma_energy_of_free_electrons_eV": 2.17, "least_unscreened_plasma_energy_over_polarisations_eV": 1.92, "polarisation_of_plasmon_and_onset": "along b", "lowest_plasmon_eV": 11.89, "interband_onset_eV": null, "reflectance_percent": {"450 nm": 48, "550 nm": 52, "633 nm": 54, "650 nm": 54}, "permittivity_at_633_nm": {"ε1": -0.81, "ε2": 19}, "interband_ε2": {"0.5 eV": 72, "0.75 eV": 49, "1 eV": 34, "1.25 eV": 27, "1.5 eV": 23, "2 eV": 19, "3 eV": 12, "5 eV": 7.1}, "plasmonic_quality_−ε1/ε2_at_633_nm": 0.04, "colour_CIELAB": {"L*": 77, "a*": 1, "b*": 4, "C*": 4}, "sunlight_absorbed_by_an_opaque_piece_percent": 44, "daylight_through_a_10_nm_film_percent": 27, "width_of_hyperbolic_range_eV": 0.0, "absorption_of_a_small_sphere_in_water_um2_per_um3": {"400 to 700 nm": 18, "700 to 1350 nm": 5.8}, "mean_interband_ε2_from_800_to_2500_nm": 38}, "structure": {"cell": {"a": 11.566, "b": 11.826, "c": 3.799}, "sites": [["Tm", "4g", 0.1522, 0, 0], ["Tm", "4i", 0, 0.3132, 0], ["Ni", "2c", 0.5, 0, 0.5], ["Ni", "4e", 0.25, 0.25, 0], ["Ni", "4g", 0.3766, 0, 0], ["Ni", "8q", 0.1072, 0.1776, 0.5], ["Ni", "8q", 0.1827, 0.3921, 0.5], ["C", "4f", 0.25, 0.25, 0.5], ["C", "4j", 0, 0.0573, 0.5]], "relaxed_in": "r²SCAN", "starting_structure": "a calculated one from the Materials Project"}, "ground_state": {"method": "r²SCAN", "program": "our DFT code", "energy_above_hull_meV_per_atom": 0, "magnetic_order_without_4f_moments": "none"}, "notes_on_the_results": {"notes": ["The free electrons' plasma energy is 2.17 eV (2.1 along a, 2.5 along b and 1.9 along c). The plasmon is given for light polarised along b, where the crystal conducts best. That polarisation's ε₁ first rises through zero at 0.99 eV, but with an ε₂ of 29 that is too damped to count as a plasmon. The lowest zero that is sharp, or has little loss, is the plasmon at 11.89 eV.", "For light polarised along b, the ε₂ of the transitions between bands is already over 1 at 0.3 eV, the lowest energy that is looked at, so no onset is given. A clear window, in which it stays under 1 just above the plasmon, is looked for only where the plasmon lies under 5 eV.", "At 633 nm, by axis, ε is −0.75 + 17i along a, −2.7 + 22i along b and 1.1 + 18i along c. Depending on the polarisation, it reflects 52% along a, 57% along b and 51% along c, a contrast of 6 points.", "The absorption of a small sphere of it in water has no strong, clear peak between 0.5 and 5 eV, but rises to 55 μm² per μm³ by 5 eV. The sphere's plasmon needs ε₁ near −3.5 and a small ε₂.", "From 5.52 eV to 6.95 eV, ε₁ is negative for one polarisation and positive for another, and that is the widest of several such stretches. But to count as hyperbolic it has to be larger in size than ε₂ in both, and no such range is 0.05 eV wide. Within that stretch it comes nearest at 6.08 eV, where ε is 0.50 + 6.4i along a, 0.75 + 6.7i along b and −0.51 + 5.4i along c."]}, "run_times": {"this_property": ["Our DFT code, r²SCAN single point with independent-particle optics (21 atoms, 224 k-points, 112-point k-mesh for the optics, 316 bands, k·p interpolation between the k-points): 1.7 min on 16 vCPUs (AMD EPYC)."]}}